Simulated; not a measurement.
{"formula": "Ti2Ir2In", "space_group": "P4/mbm", "property": "electric field gradients and quadrupole couplings", "method": {"name": "r²SCAN", "program": "dft", "known_error": "These runs use's own PAW data, which differ from the ground state's."}, "notes": ["The gradients are for atoms at rest. Vzz is the tensor's principal value of largest size. A coupling is the size of eQVzz/h, for the isotope's tabulated quadrupole moment Q (Stone, IAEA, INDC(NDS)-0833, 2021).", "Spin–orbit coupling is left out, which can move the gradients at and beside Ir and In. In our tests it moved some heavy elements' by next to nothing, and Bi's in Bi₂Se₃ by over half."], "caution": "Some of these results are doubtful; see the notes after them.", "values": {"sites": {"Ti": {"Vzz_1e21_V_per_m2": 5.51, "asymmetry": 0.56, "isotope": "49Ti", "quadrupole_coupling_size_MHz": 32.9, "highest_NQR_line_MHz": 6.82}, "Ir": {"Vzz_1e21_V_per_m2": 10.6, "asymmetry": 0.35, "Vzz_axis": "at right angles to c", "isotope": "191Ir", "quadrupole_coupling_size_MHz": 209, "highest_NQR_line_MHz": 107}, "In": {"Vzz_1e21_V_per_m2": 7.65, "asymmetry": 0.0, "isotope": "115In", "quadrupole_coupling_size_MHz": 143, "highest_NQR_line_MHz": 23.8}}}, "structure": {"cell": {"a": 7.479, "c": 2.957}, "sites": [["Ti", "4g", 0.1589, 0.6589, 0], ["Ir", "4h", 0.3658, 0.8658, 0.5], ["In", "2b", 0, 0, 0.5]], "relaxed_in": "r²SCAN", "starting_structure": "a calculated one from the Alexandria database"}, "ground_state": {"method": "r²SCAN", "program": "dft", "energy_above_hull_meV_per_atom": 28, "magnetic_order": "none"}, "notes_on_the_results": {"notes": ["By Löwdin's projections in the DFT code, Ir's d orbitals hold 8.04 electrons, and dxy + dx²−y² − (dxz + dyz)/2 − dz² is −0.08, with z along the axis of Vzz. These counts move charge from anions to cations, so they compare only between sites with like neighbours, and to about 0.03 electron. A positive imbalance makes Vzz more positive, but uneven p orbitals, which aren't counted, often outweigh it.", "The gradient at Ir is less sure than the known error says.", "At Ti and In, a coarser mesh of k-points may change the gradient by up to a quarter, or by 0.04 × 10²¹ V/m² where it is small."]}, "run_times": {"this_property": ["r²SCAN single point with electric field gradients (10 atoms, 2,304 k-points): 71 s on 4 vCPUs (Intel Xeon).", "r²SCAN single point with electric field gradients on a coarser k-mesh as a check (10 atoms, 1,100 k-points): 58 s on 4 vCPUs (Intel Xeon).", "r²SCAN single point (10 atoms, 550 k-points): 29 s on 4 vCPUs (AMD EPYC).", "Together these used 11 vCPU-minutes."]}}